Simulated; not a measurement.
{"property": "capture of carriers at a defect's level", "host": "α-Al₂O₃", "formula": "Al2O3", "space_group": "R-3c", "defect": "an interstitial Ru", "symbol": "Ru_i", "level": "(+3/+2)", "method": "Every value is calculated by DFT, and not measured, in our plane-wave PAW DFT code. Each is under its method's name: the screened hybrid HSE06; DD-r²SCAN, which is r²SCAN with a share of 1/ε∞ = 0.322 of unscreened exact exchange; the middle-range hybrid HISS; or plain r²SCAN, whose gap is too narrow. The cell has 190 sites, on r²SCAN's lattice, with one mean-value k-point and smooth cutoffs centred on 510 eV (HSE06 and HISS) and 540 eV (DD-r²SCAN and r²SCAN). Each charge's start came from a search of many sites, shapes and spins in r²SCAN and HSE06. HSE06 relaxed those starts. To find two states that a downhill path joins, one charge's structure is then given the other charge and relaxed. Each method relaxed both states at those spins, and followed each along the line through the minima, with closed shells kept unpolarised. Lower electronic states were searched for at both minima's structures, and not at the other points. The points take a looser SCF tolerance than the default, which moved a test's energy by under 0.2 meV. Where the carrier leaves its orbital on the defect, the difference of the two curves is extended as a straight line. Levels have Kumagai and Oba's correction (Phys. Rev. B 89, 195205), and count from that method's own band edges. The ions beyond the cell are added, as a second vibration that a point charge displaces, to the relaxation energies, Huang–Rhys factors, light, barriers and cross-sections. Cross-sections follow Alkauskas, Yan and Van de Walle (Phys. Rev. B 90, 075202), on each method's anharmonic curves. All take HSE06's electron–phonon coupling with the bands within 26 meV of the edge, uncorrected for the cell's charge, and a point charge's Sommerfeld factor at HSE06's harmonic mean mass. That analysis is by our own code. There is no spin–orbit coupling, dispersion term, vibrational entropy or narrowing of the gap by vibrations.", "lab_check": {"result": "This kind missed most of the marks that were set before it was compared with measurements. Only its levels passed. The figures are HSE06's, mostly for Si, Ge and GaN, and no gate oxide or silicon nitride was checked.", "levels": "Passed in HSE06 and DD-r²SCAN, and missed in the other two. 55 of 57 were found, and missed by 0.13 eV on average (10% of the gap), and by up to 0.67. DD-r²SCAN's missed by 0.13, HISS's by 0.18 and r²SCAN's by 0.28. Differences within a host missed by 0.14 eV, which is 90% of their mean size, though those over 0.2 eV had the right sign in 93% of pairs. The only three in oxides (Ga₂O₃ and ZnO) were all about 0.4 eV too shallow (34 to 71% of their depth). HSE06's gaps of GaN and AlN are 8% too narrow, and the other hybrids' 5 to 16% too wide. Oxides' gaps may be further off.", "relaxation_energies": "Missed. 20 were too large by 0.17 eV on average (53% of the measured mean), as an offset and not a factor, and the other hybrids' were larger still. In GaN about 0.07 eV of that comes from how the measured ones are defined. Changes within a host were good to 28%, and those over 0.1 eV had the right sign in 96% of pairs. Ten phonon energies were 37% too low, largely as they leave out the ions beyond the cell.", "light": "Missed. All 16 energies were too low, by 0.45 eV on average (17%; DD-r²SCAN's missed by 12% and HISS's by 11%) and by up to 1.3 in ZnO, though changes over 0.2 eV within a host all had the right sign. Ten widths in GaN were within 11% on average, but their order was unreliable.", "cross_sections": "Missed badly. 30 of 44 got a value. The 16 that release under three times their relaxation energy were off by a median factor of 10, and by up to 10⁵. The other 14 were off by a median factor of about 6,000, and by up to 10¹⁰ or more, nearly all too low, as were all 7 at attractive centres.", "barriers": "Missed. The cross-sections' own had a value for only 11, which missed by 0.02 eV on average, or as much as their size. Of the 16 classical barriers on the curves, 8 were under 0.1 eV, and the rest were 0.12 to 2.3 eV. So a high barrier or a small cross-section here doesn't show that the real capture is slow."}, "known_error": "A random sample, of 69 levels of 25 defects, was repeated in HSE06 in a cell about twice as large, at one k-point. In gaps over 2 eV the levels moved by 0.3% of the gap on average, the relaxation energies by 1.5% of their mean and the barriers by 5% of theirs. In narrower gaps those were 1.3%, 7% and 27%, the last mostly in a few cases. Cross-sections typically moved under twofold, but at worst by over 10⁵ (in Ge). By the later, fuller set of those repeats, about one in nine distances between the minima, and one in seven Huang–Rhys factors, moved by 10% or more. Searching 26 crossings in all coordinates changed their barriers by about 20% of their mean, and lowered 5 by over 0.1 eV. In a small cell, VASP's HSE06 repeated 172 sums of the two relaxation energies to 0.3% of their mean in the wider gaps, and to 0.5% in the narrower. In one more it ended in another electronic state, and was 55% higher. A barrier that rests on an extended curve is rough. Searching 47 defects again, with three times the random moves, found a state that was over 0.1 eV lower at 5 of their 154 stable charges (3%), all in oxides.", "definitions": "Q is the mass-weighted distance along the straight line from the higher charge's minimum (x = 0) to the lower's (x = 1). A charge's relaxation energy is its energy at the other's structure above its own minimum. Its phonon energy is from the cell's curvature along Q about that minimum, and its Huang–Rhys factor counts the phonons in its relaxation. A barrier on the curves is the least classical energy at which the two states meet, with the carrier at its band's edge. Tunnelling or a crossing off the line can make a real activation energy far lower, and a repulsive centre's field adds to it. Marcus's is (released − λ)²/4λ, for the mean relaxation energy λ, where the two are within twofold. A capture is inverted if it releases more than the final charge's relaxation energy. Light's energies are vertical ones, between the level and that band's edge. They're given where they lie in the gap and both charges keep the carrier on the defect, and don't show that it glows. A width is at half height, for a Gaussian. It takes one vibration along the line for all those in the cell, and so is narrower than they would give wherever soft and stiff ones both take part. A cross-section is for direct capture by many phonons alone, into one final structure, and is the coefficient over √(3kT/m), with the density-of-states mass. It leaves out capture through excited or hydrogen-like states, other vibrations, Auger capture and light, so a real one can be far larger. The carrier is taken to be in its band, though many oxides trap holes by themselves. A host's atom between the sites, with an empty site beside it, has sometimes just swung aside by about 1 Å, with its bonds whole. A small v is a vacancy.", "notes_with_values_in_HSE06_unless_they_name_another_method": ["Some of these results are doubtful; see the notes after them."], "band_gap_eV": {"HSE06": 8.11, "DD-r²SCAN": 10.15, "HISS": 9.45, "r²SCAN": 7.15}, "level_above_valence_band_eV": {"HSE06": 2.35, "DD-r²SCAN": 3.37, "HISS": 2.92, "r²SCAN": 1.68}, "distance_between_the_minima_u½Å": {"HSE06": 0.99, "DD-r²SCAN": 1.0, "HISS": 1.0, "r²SCAN": 0.99}, "longest_move_of_an_atom_Å": {"HSE06": 0.07, "DD-r²SCAN": 0.07, "HISS": 0.07, "r²SCAN": 0.07}, "part_of_each_relaxation_energy_from_ions_beyond_the_cell_eV": 0.39, "states": [{"charge": 3, "net_spin_μB": 1, "structure_in_HSE06": "One Al lies between the sites, with 6 O at 1.85 to 1.92 Å, 1 Ru at 2.26 Å and 1 Al at 2.30 Å. One Ru lies 0.33 Å from a 6-fold site of Al, with 6 O at 1.92 to 2.07 Å and 1 Al at 2.26 Å. Those two atoms are 2.26 Å apart.", "relaxation_energy_eV": {"HSE06": 1.07, "DD-r²SCAN": 1.13, "HISS": 1.14, "r²SCAN": 1.03}, "phonon_energy_meV": {"HSE06": 76, "DD-r²SCAN": 79, "HISS": 79, "r²SCAN": 74}, "Huang_Rhys_factor": {"HSE06": 13.0, "DD-r²SCAN": 13.0, "HISS": 13.0, "r²SCAN": 12.0}}, {"charge": 2, "net_spin_μB": 0, "structure_in_HSE06": "One Al lies between the sites, with 6 O at 1.87 to 1.93 Å, 1 Ru at 2.21 Å and 1 Al at 2.32 Å. One Ru lies 0.31 Å from a 6-fold site of Al, with 6 O at 1.99 to 2.10 Å and 2 Al at 2.21 to 2.49 Å. Those two atoms are 2.21 Å apart.", "relaxation_energy_eV": {"HSE06": 1.09, "DD-r²SCAN": 1.15, "HISS": 1.16, "r²SCAN": 1.06}, "phonon_energy_meV": {"HSE06": 77, "DD-r²SCAN": 79, "HISS": 80, "r²SCAN": 76}, "Huang_Rhys_factor": {"HSE06": 13.0, "DD-r²SCAN": 13.0, "HISS": 13.0, "r²SCAN": 12.0}}], "electron_capture": {"reaction": "Ru_i(+3) + e⁻ → Ru_i(+2)", "centre": "attractive", "energy_released_eV": {"HSE06": 5.77, "DD-r²SCAN": 6.78, "HISS": 6.53, "r²SCAN": 5.47}, "barrier_on_the_curves_eV": {"HSE06": "over 2.5", "DD-r²SCAN": "over 2.5", "HISS": "over 2.5", "r²SCAN": "over 2.5"}, "Marcus's_barrier_eV": {"HSE06": "over 2.5", "DD-r²SCAN": "over 2.5", "HISS": "over 2.5", "r²SCAN": "over 2.5"}, "emitted_light_eV": {"HSE06": 4.67, "DD-r²SCAN": 5.63, "HISS": 5.37, "r²SCAN": 4.42}, "its_width_at_0_K_eV": {"HSE06": 0.73, "DD-r²SCAN": 0.76, "HISS": 0.76, "r²SCAN": 0.72}, "absorbed_light_that_frees_the_carrier_eV": {"HSE06": 6.84, "DD-r²SCAN": 7.91, "HISS": 7.67, "r²SCAN": 6.5}, "doubts_on_the_cross_section": "In HSE06 the capture releases over three times its relaxation energy, where one vibration gives far too little, and other routes usually take over. The coupling is that of one of several orbitals of nearly the same energy, so the carrier's own may differ. An attractive centre often captures much faster through its hydrogen-like states.", "direct_multiphonon_cross_section_at_300_K_cm²": {"HSE06": "under 1e-24", "DD-r²SCAN": "under 1e-24", "HISS": "under 1e-24", "r²SCAN": "under 1e-24"}, "in_HSE06": {"coupling_eV_per_u½Å": 0.0057, "coupling_taken_at": "Ru_i(+2)", "Sommerfeld_factor_at_300_K": 30.0}}, "hole_capture": {"reaction": "Ru_i(+2) + h⁺ → Ru_i(+3)", "centre": "repulsive", "energy_released_eV": {"HSE06": 2.35, "DD-r²SCAN": 3.37, "HISS": 2.92, "r²SCAN": 1.68}, "barrier_rests_on_an_extended_curve_in": "HSE06, DD-r²SCAN and HISS", "Marcus's_barrier_eV": {"HSE06": 0.37, "DD-r²SCAN": 1.09, "HISS": 0.68, "r²SCAN": 0.1}, "emitted_light_eV": {"HSE06": 1.27, "DD-r²SCAN": 2.24, "HISS": 1.78, "r²SCAN": 0.65}, "its_width_at_0_K_eV": {"HSE06": 0.72, "DD-r²SCAN": 0.74, "HISS": 0.75}, "absorbed_light_that_frees_the_carrier_eV": {"HSE06": 3.44, "DD-r²SCAN": 4.52, "HISS": 4.08, "r²SCAN": 2.73}, "doubts_on_the_cross_section": "A point charge overstates the repulsion of so heavy or weakly screened a carrier.", "direct_multiphonon_cross_section_at_300_K_cm²": {"HSE06": 7.3e-24, "DD-r²SCAN": "under 1e-24", "HISS": "under 1e-24", "r²SCAN": 4.4e-22}, "in_HSE06": {"coupling_eV_per_u½Å": 0.013, "coupling_taken_at": "Ru_i(+3)", "Sommerfeld_factor_at_300_K": 5.9e-06, "coefficient_at_300_K_cm³_per_s": 5.8e-17, "cross_section_cm²": {"150 K": "under 1e-24", "450 K": 6.7e-23}, "its_activation_energy_near_300_K_eV": 0.14}}, "agreement_between_methods": {"the_level_lies": {"in the gap's lower half": "HSE06, DD-r²SCAN, HISS and r²SCAN"}, "the_lower_barrier_on_the_curves_is": {"the hole's": "HSE06, DD-r²SCAN, HISS and r²SCAN"}, "the_electron's_capture_is": {"inverted": "HSE06, DD-r²SCAN, HISS and r²SCAN"}, "the_hole's_capture_is": {"inverted": "HSE06, DD-r²SCAN, HISS and r²SCAN"}, "range_of_λ_among_the_hybrids_as_percent_of_its_mean": 6}, "atoms_in_HSE06": {"orbital_that_takes_the_carrier": "By Löwdin's projections at x = 0.5 and one k-point, which can make like atoms differ, it has 82% on Ru1 (mostly d), and 0% on the half of the atoms that is furthest from the defect.", "bonds_and_near_distances_that_change_most_Å_from_+3_to_+2": ["Al4–O5 2.030 → 1.954", "Al3–O7 2.111 → 2.043", "O7–Ru1 1.924 → 1.991", "O6–Al5 2.018 → 1.954", "O6–Ru1 2.049 → 2.103", "O8–Ru1 1.936 → 1.991"], "columns": "atom | place at x = 0, in Å from the defect's middle | move to x = 1, in Å | moments at x = 0 and 1, in μB | Bader charges likewise", "nearest_atoms": ["Al1 | 0.01 0.00 1.13 | -0.01 -0.01 -0.03 | 0.01 0.00 | 2.56 2.56", "Ru1 | -0.01 0.00 -1.13 | 0.00 -0.01 0.02 | 0.78 0.00 | 1.41 0.92", "O1 | 1.52 0.03 2.19 | 0.00 0.01 -0.01 | 0.00 0.00 | -1.74 -1.74", "O2 | -0.80 1.29 2.19 | -0.01 -0.01 0.00 | 0.00 0.00 | -1.74 -1.74", "O3 | -0.73 -1.34 2.19 | 0.00 -0.01 0.00 | 0.00 0.00 | -1.73 -1.74", "O4 | 0.78 1.44 0.14 | 0.01 0.04 0.01 | 0.01 0.00 | -1.60 -1.63", "O5 | 0.84 -1.39 0.12 | 0.05 -0.04 0.03 | 0.02 0.00 | -1.59 -1.63", "O6 | -1.62 -0.06 0.12 | -0.06 -0.01 0.03 | 0.03 0.00 | -1.59 -1.63", "O7 | -0.73 1.38 -2.27 | -0.02 0.01 -0.05 | 0.06 0.00 | -1.48 -1.56", "O8 | 1.55 -0.08 -2.28 | 0.04 0.01 -0.03 | 0.04 0.00 | -1.49 -1.56", "O9 | -0.84 -1.34 -2.29 | 0.00 -0.02 -0.02 | 0.01 0.00 | -1.50 -1.56", "Al2 | 0.00 -0.01 3.43 | 0.00 0.00 -0.02 | 0.00 0.00 | 2.58 2.58", "Al3 | 0.00 -0.03 -3.66 | 0.00 0.02 0.07 | 0.00 0.00 | 2.58 2.59", "Al4 | 2.44 -1.45 1.38 | -0.01 -0.01 -0.01 | 0.00 0.00 | 2.59 2.59", "Al5 | -2.47 -1.40 1.38 | 0.00 0.01 -0.01 | 0.00 0.00 | 2.59 2.59"]}, "curves_in_HSE06": {"columns": "x | Q in u½Å | the cell's energy in eV above its own minimum, of Ru_i(+3) | of Ru_i(+2). Brackets mark a point that the curve leaves out, as one charge's electrons are changing their state there or before it, and a dash one that wasn't obtained.", "points": ["-1.94 | -1.93 | 2.602 | 5.993", "-1.43 | -1.42 | 1.401 | 4.089", "-0.94 | -0.93 | 0.601 | 2.607", "-0.45 | -0.45 | 0.141 | 1.472", "0.00 | 0.00 | 0.000 | 0.698", "0.25 | 0.25 | 0.043 | 0.393", "0.50 | 0.50 | 0.171 | 0.175", "0.75 | 0.75 | 0.383 | 0.044", "1.00 | 0.99 | 0.680 | 0.000", "1.45 | 1.44 | 1.420 | 0.141", "1.93 | 1.91 | (2.462) | 0.602", "2.41 | 2.40 | – | 1.402", "2.92 | 2.90 | – | 2.601"]}, "repeats": {"HSE06_in_80_sites_at_one_k_point": {"level_above_valence_band_eV": 2.21, "distance_u½Å": 0.93, "relaxation_energies_eV": [1.1, 1.11], "barriers_eV": {"electron": "over 2.5", "hole": 0.29}, "sum_of_that_cell's_own_two_relaxation_energies_at_those_structures_eV": {"HSE06 in our DFT code": 1.156, "HSE06 in VASP 6.6.1, at 600 eV": 1.159}}}, "host_crystal": {"primitive_cell_Å": ["-4.7596 0.0000 0.0000", "2.3798 -4.1219 0.0000", "-2.3798 1.3740 4.3321"], "supercell_matrix": [[-2, -3, -1], [0, 2, -1], [3, 0, -1]], "nearest_image_Å": 12.7, "means_over_directions_in_r²SCAN": {"optical_permittivity": 3.1, "static_permittivity": 10.1, "mean_longitudinal_optical_phonon_meV": 108}, "masses_of_one_band_and_valley_in_HSE06": {"electron": {"density_of_states": 0.38, "harmonic_mean": 0.38}, "hole": {"density_of_states": 2.1, "harmonic_mean": 0.9}}}, "notes_on_the_results": {"notes_with_values_in_HSE06_unless_they_name_another_method": ["In Ru_i(+3) the added Ru has taken a site of Al, and the atom between the sites is the Al that it ousted.", "This Ru_i(+2) lies 0.50 eV above the lowest that was found at that charge, and so is metastable. The level between the two charges' lowest states is at 1.85 eV from the valence band's edge.", "In Ru_i(+2) the added Ru has taken a site of Al, and the atom between the sites is the Al that it ousted."]}, "run_times": ["HSE06 relaxation and search for lower electronic states in our DFT code (191 atoms): 43 s on one H100.", "HSE06 relaxation and search for lower electronic states in our DFT code, 3 runs (191 atoms): 21 to 43 s each on one H200.", "HSE06 in our DFT code: both charges' relaxations, the points of both curves, and the searches for lower electronic states, 2 runs (81 to 191 atoms): 90 to 217 s each on one H200.", "HSE06 relaxation of the perfect supercell, and band edges in the primitive cell, in our DFT code, 2 runs (80 to 190 atoms): 9 to 22 s each on one H200.", "HSE06 electron–phonon couplings with the band edges in our DFT code (191 atoms): 111 s on one H200.", "DD-r²SCAN in our DFT code: both charges' relaxations, the points of both curves, and the searches for lower electronic states (191 atoms): 286 s on one H200.", "DD-r²SCAN relaxation of the perfect supercell, and band edges in the primitive cell, in our DFT code (190 atoms): 14 s on one H200.", "HISS in our DFT code: both charges' relaxations, the points of both curves, and the searches for lower electronic states (191 atoms): 273 s on one H200.", "HISS relaxation of the perfect supercell, and band edges in the primitive cell, in our DFT code (190 atoms): 28 s on one H200.", "r²SCAN in our DFT code: both charges' relaxations, the points of both curves, and the searches for lower electronic states (191 atoms): 748 s on 32 vCPUs (Intel Xeon).", "r²SCAN relaxation of the perfect supercell, and band edges in the primitive cell, in our DFT code (190 atoms): 12 s on 32 vCPUs (AMD EPYC)."]}